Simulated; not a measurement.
{"formula": "CaAg4Ga2", "space_group": "P4_2/mnm", "property": "relaxed structure and formation energy", "method": {"name": "r²SCAN", "program": "dft", "known_error": "On alloys and other crystals with few anions or none in our tests, it missed measured formation enthalpies by 0.05 eV per atom and volumes by 1.5% on average. Its competing phases and elements may have used any of our builds. Put on one zero, their energies agreed within 0.13 meV per atom in nine of ten, but about one magnetic run in fifty ended in another state."}, "notes": ["A learned potential took the relaxation's first steps, and DFT finished it. No distortion of lower symmetry was looked for, except any that an order of spins or orbitals brings, so the crystal may be unstable against one.", "The hull is built from a list of measured and predicted phases of these elements, in the same method. Most of those were relaxed by a learned potential and then loosely by DFT, which in a few left the potential's cell as it was.", "In our tests the cohesive energies of 22 transition metals missed by 0.4 eV per atom on average, and a compound carries its elements' errors in proportion.", "The states at the Fermi level are averaged over about 0.1 eV.", "The formation energy is relative to fcc Ca, fcc Ag and α-Ga.", "Our list of phases has no other structure of this formula, so none was compared."], "values": {"formation_energy_eV_per_atom": -0.208, "energy_above_hull_meV_per_atom": 49, "cohesive_energy_eV_per_atom": 2.96, "band_gap_eV": 0.0, "states_at_fermi_level_per_eV_per_atom": 0.36, "unenhanced_sommerfeld_coefficient_mJ_per_K2_per_mol_of_atoms": 0.86, "density_g_per_cm3": 7.49, "volume_Å3_per_atom": 19.36, "magnetic_order": "none", "dimensions_of_bonding": 3, "is_polar": false, "nearest_neighbours_Å": {"Ag–Ga": 2.63, "Ca–Ga": 3.22}, "neighbours": {"Ca": "6 Ga (4 at 3.22 and 2 at 3.27 Å) and 12 Ag (8 at 3.48 and 4 at 3.64 Å)", "Ag": "3 Ga (1 at 2.63 and 2 at 2.65 Å), 6 Ag (1 at 2.90, 4 at 2.95 and 1 at 3.00 Å) and 3 Ca (2 at 3.48 and 1 at 3.64 Å)", "Ga": "6 Ag (2 at 2.63 and 4 at 2.65 Å) and 3 Ca (2 at 3.22 and 1 at 3.27 Å)"}, "lowest_mixture_of_other_formulas": [{"formula": "Ag", "share_of_atoms": 0.571}, {"formula": "CaGa2", "space_group": "P6_3/mmc", "share_of_atoms": 0.429, "formation_energy_eV_per_atom": -0.601, "structure_is_from": "the Materials Project"}], "energy_above_that_mixture_meV_per_atom": 49}, "structure": {"cell": {"a": 8.132, "c": 4.098}, "sites": [["Ca", "2a", 0, 0, 0], ["Ag", "8i", 0.164, 0.5841, 0], ["Ga", "4f", 0.2843, 0.2843, 0]], "relaxed_in": "r²SCAN", "before_relaxation": {"source": "a calculated one from the Alexandria database", "space_group": "P4_2/mnm", "cell": {"a": 8.071, "c": 4.284}, "sites": [["Ca", "2a", 0, 0, 0], ["Ag", "8i", 0.159, 0.5902, 0], ["Ga", "4f", 0.2871, 0.2871, 0]]}}, "notes_on_the_results": {"notes": ["The relaxed crystal is itself among the listed phases, one from Alexandria.", "No lower state came from starting with parallel spins."]}, "run_times": {"relaxation_and_ground_state": ["The learned potential PET-MAD, first guess at the structure, which DFT may not use (14 atoms): 11 s on 4 vCPUs (AMD EPYC).", "r²SCAN single point, 5 runs (14 atoms): from 11 s (108 k-points, light settings) to 29 s (350 k-points) on 4 vCPUs (AMD EPYC), summing to 86 s.", "r²SCAN relaxation, 2 runs (14 atoms, 5 steps): 12 s (160 k-points) and 17 s (350 k-points) on 16 vCPUs (AMD EPYC).", "r²SCAN single point with band energies (14 atoms, 160 k-points, bands at 103 k-points): 16 s on 16 vCPUs (AMD EPYC).", "Together these used 18 vCPU-minutes."]}}